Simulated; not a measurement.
{"formula": "Ca2Ir2Ga", "space_group": "Immm", "property": "relaxed structure and formation energy", "method": {"name": "r²SCAN", "program": "our DFT code", "known_error": "On alloys and other crystals with few anions or none in our tests, it missed measured formation enthalpies by 0.05 eV per atom and volumes by 1.5% on average. Its competing phases and elements may have used any of our builds. Put on one zero, their energies agreed within 0.13 meV per atom in nine of ten, but about one magnetic run in fifty ended in another state."}, "notes": ["A learned potential took the relaxation's first steps, and DFT finished it. No distortion of lower symmetry was looked for, except any that an order of spins or orbitals brings, so the crystal may be unstable against one.", "The values with spin–orbit coupling rest on a further run, with no atom moved. All the others leave it out. In our tests on six compounds, our DFT code and VASP differed by 0.01 eV per atom on average in the coupling's effect on the formation energy.", "The hull is built from a list of measured and predicted phases of these elements, in the same method. Most of those were relaxed by a learned potential and then loosely by DFT, which in a few left the potential's cell as it was.", "In our tests the cohesive energies of 22 transition metals missed by 0.4 eV per atom on average, and a compound carries its elements' errors in proportion.", "The states at the Fermi level are averaged over about 0.1 eV.", "The formation energy is relative to fcc Ca, fcc Ir and α-Ga.", "Our list of phases has no other structure of this formula, so none was compared."], "values": {"formation_energy_eV_per_atom": -0.639, "energy_above_hull_meV_per_atom": 0, "cohesive_energy_eV_per_atom": 4.89, "band_gap_eV": 0.0, "states_at_fermi_level_per_eV_per_atom": 0.34, "unenhanced_sommerfeld_coefficient_mJ_per_K2_per_mol_of_atoms": 0.79, "density_g_per_cm3": 8.7, "volume_Å3_per_atom": 20.39, "magnetic_order": "none", "formation_energy_with_spin_orbit_eV_per_atom": -0.624, "band_gap_with_spin_orbit_eV": 0.0, "states_at_fermi_level_with_spin_orbit_per_eV_per_atom": 0.48, "dimensions_of_bonding": 3, "is_polar": false, "nearest_neighbours_Å": {"Ir–Ga": 2.54, "Ca–Ir": 3.0}, "neighbours": {"Ca": "6 Ir (4 at 3.00 and 2 at 3.07 Å), 4 Ga (2 at 3.32 and 2 at 3.37 Å) and 5 Ca (4 at 3.57 and 1 at 3.65 Å)", "Ir": "2 Ga at 2.54 Å, 2 Ir at 2.57 and 3.10 Å and 6 Ca (4 at 3.00 and 2 at 3.07 Å)", "Ga": "4 Ir at 2.54 Å and 8 Ca (4 at 3.32 and 4 at 3.37 Å) [distorted icosahedron]"}, "lowest_mixture_of_other_formulas": [{"formula": "Ca3Ir2Ga2", "space_group": "Pbcm", "share_of_atoms": 0.7, "formation_energy_eV_per_atom": -0.649, "structure_is_from": "Alexandria"}, {"formula": "CaIr2", "space_group": "P6_3/mmc", "share_of_atoms": 0.3, "formation_energy_eV_per_atom": -0.545, "structure_is_by_analogy": true}], "energy_above_that_mixture_meV_per_atom": -22}, "structure": {"cell": {"a": 4.019, "b": 5.669, "c": 8.947}, "sites": [["Ca", "4i", 0, 0, 0.2958], ["Ir", "4g", 0, 0.2737, 0], ["Ga", "2b", 0, 0.5, 0.5]], "relaxed_in": "r²SCAN", "before_relaxation": {"source": "a calculated one from the Open Quantum Materials Database", "space_group": "Immm", "cell": {"a": 4.046, "b": 5.724, "c": 8.972}, "sites": [["Ca", "4i", 0, 0, 0.2956], ["Ir", "4g", 0, 0.2742, 0], ["Ga", "2b", 0, 0.5, 0.5]]}}, "notes_on_the_results": {"notes": ["The relaxed crystal is itself among the listed phases, one from OQMD.", "No lower state came from starting with parallel spins."]}, "run_times": {"relaxation_and_ground_state": ["The learned potential PET-MAD, first guess at the structure, which DFT may not use (5 atoms): 16 s on 4 vCPUs (Intel Xeon).", "Our DFT code, r²SCAN single point, 4 runs (5 atoms): from 5 s (288 k-points, light settings) to 9 s (288 k-points, spin-polarised, light settings) on 4 vCPUs, summing to 29 s.", "Our DFT code, r²SCAN single point (5 atoms, 864 k-points): 8 s on 16 vCPUs (Intel Xeon).", "Our DFT code, r²SCAN relaxation (5 atoms, 432 k-points, 5 steps): 12 s on 4 vCPUs (Intel Xeon 6975P-C).", "Our DFT code, r²SCAN single point with band energies (5 atoms, 576 k-points, bands at 331 k-points): 20 s on 4 vCPUs (Intel Xeon 6975P-C).", "Our DFT code, r²SCAN single point with density of states (5 atoms, 288 k-points, 2,304-point k-mesh for the density of states): 18 s on 4 vCPUs (Intel Xeon 6975P-C).", "Our DFT code, r²SCAN+SOC single point with density of states (5 atoms, 288 k-points, 2,304-point k-mesh for the density of states): 37 s on 16 vCPUs (Intel Xeon).", "Together these used 18 vCPU-minutes."]}}